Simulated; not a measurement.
{"formula": "Y3RhPt2Sn3", "space_group": "P-62m", "property": "band gap", "method": {"name": "HSE06, without phonons or spin–orbit coupling", "program": "dft", "known_error": "In our tests HSE06 closed several narrow gaps, of up to 0.3 eV, and an optical one of 0.75 eV. A zero can also be false where the real crystal has a lower symmetry."}, "values": {"band_gap_eV": 0.0, "band_gap_with_spin_orbit_eV": null}, "structure": {"cell": {"a": 7.533, "c": 3.912}, "sites": [["Y", "3f", 0.4062, 0, 0], ["Rh", "1a", 0, 0, 0], ["Pt", "2d", "1/3", "2/3", 0.5], ["Sn", "3g", 0.7445, 0, 0.5]], "relaxed_in": "r²SCAN", "starting_structure": "a calculated one from the Open Quantum Materials Database"}, "ground_state": {"method": "r²SCAN", "program": "dft", "energy_above_hull_meV_per_atom": 0, "band_gap_eV": 0.0, "band_gap_with_spin_orbit_eV": 0.0, "magnetic_order": "none"}, "notes_on_the_results": {"notes": ["HSE06 with spin–orbit coupling wasn't run, since so plain a metal would have no gap with it either."]}, "run_times": {"this_property": ["HSE06 single point with band energies (9 atoms, 112 k-points, bands at 7 k-points): 62 s on 16 vCPUs (AMD EPYC)."]}}